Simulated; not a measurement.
{"formula": "KCuUTe3", "space_group": "Cmcm", "property": "altermagnetism and spin splitting", "method": {"name": "r²SCAN+rVV10", "program": "dft", "known_error": "Its classing of a given order agreed with a second analysis for all 137 antiferromagnets in our tests, so it is as sure as the calculated order and structure."}, "notes": ["In the calculated order, spins are opposed in all of the U–U pairs at 4.32 Å and in none at 5.70 Å. The real crystal's pattern can be another.", "The values leave out spin–orbit coupling.", "The remaining notes are on the crystal's structure and ground state.", "A partly filled 5f shell has several states in r²SCAN, and a calculation can end in one that is up to 0.1 eV per atom above the lowest, with another gap and another ranking of the magnetic orders.", "The moments on uranium are the spins alone, without the orbital moment, which opposes the spin and is usually as large or larger. The real moments on uranium, and their order, may be quite different, or they may vanish.", "With moments on an open 5f shell, the gap in r²SCAN+rVV10 was typically one to two thirds of HSE06's in our tests, both without spin–orbit coupling, which may narrow them.", "r²SCAN+rVV10 can choose the wrong magnetic order, or give one to a crystal that really has none."], "caution": "The crystal's structure or ground state is in some doubt; see the notes after the results.", "values": {"is_altermagnet": false, "largest_spin_moment_within_a_sphere_μB": 2.18, "best_other_order_less_best_altermagnet_meV_per_magnetic_atom": -9.7}, "structure": {"cell": {"a": 4.321, "b": 15.327, "c": 11.408}, "sites": [["K", "4c", 0, 0.2527, 0.25], ["Cu", "4c", 0, 0.533, 0.25], ["U", "4a", 0, 0, 0], ["Te", "4c", 0, 0.9321, 0.25], ["Te", "8f", 0, 0.3664, 0.5657]], "relaxed_in": "r²SCAN+rVV10", "starting_structure": "a calculated one from the Alexandria database"}, "ground_state": {"method": "r²SCAN+rVV10", "program": "dft", "energy_above_hull_meV_per_atom": 0, "magnetic_order": "antiferromagnetic"}, "notes_on_the_results": {"notes": ["It isn't an altermagnet, since a translation takes one spin's atoms to the other's, which makes the two spins' bands the same at every k-point. Of the orders that were searched, the best altermagnet lies 9.7 meV per U higher. That compares the best order of each sort on the structure and k-points of the search's rougher runs, and so leaves out what each gains by relaxing.", "The remaining notes are on the crystal's structure and ground state.", "The ground state's band edges weren't searched for again with spin–orbit coupling, so its gap with that may be too wide."]}}